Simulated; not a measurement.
{"material": "AlN with B on 8.33% of the cation sites, as a (0001) film at -1% biaxial strain", "series": ["AlN with 4 X on cation sites, in a cell of 48 formula units, as a film at -1% strain: the element X changes", "AlN with n B on cation sites, in a cell of 48 formula units, as a film at -1% strain: the number n changes", "AlN with 4 B on cation sites, in a cell of 48 formula units, as a film: the strain changes", "Wurtzites with 4 B on cation sites, in a cell of 48 formula units, as a film at -1% strain: the host changes"], "method": "Plane-wave PAW DFT in our DFT code, with static nuclei, in a neutral periodic cell of 48 formula units, Al44B4N48. Structures were searched with the learned potential PET-MAD, which also proposed the steps, and relaxed on r²SCAN+rVV10's forces at the k-point (¼, ¼, ¼). Values in r²SCAN, PBEsol and LDA are each relaxed again in that functional, on its own lattice, and HSE06's are single points on the r²SCAN+rVV10 structures. Energies, gaps and charges are taken on four k-points that include Γ, after a search for lower electronic states, which also tries spin in the main method, and in the others if the gap is narrow. A gap is between the last filled and the first empty level there, a defect's included. The smooth cutoff is centred at 570 eV, or 510 eV in HSE06. The film is a bulk cell with no surfaces, whose plane is held at this strain from the same composition's stress-free wurtzite phase (positive is tensile). Its height is free. The cations are in one fixed quasi-random arrangement. Coordinations are Hoppe's effective ones, with their weighted bond lengths. The layered structure is the wurtzite's own cell, relaxed with each column's mean buckling held at zero, so it needn't be a minimum. Two cells' levels are lined up by the mean electrostatic potential at their N atoms. There is no vibrational, surface or interface energy.", "known_errors": ["The checks against measurements give mean differences, for r²SCAN+rVV10 unless another method is named. Our marks were set beforehand. A value's is in brackets, and changes between compositions or stresses have to be within 50% of their size, with 80% going the right way.", "The lattice constant a, against AlScN and GaScN films: 0.8% off on 13 values (mark 1%); the changes are 31% off; 9 of 9 go the right way. This met our marks.", "The ratio c/a, against AlScN, AlBN, GaScN and ZnMgO films: 0.9% off on 20 values (mark 1.5%); the changes are 33% off; 12 of 12 go the right way. This met our marks.", "The HSE06 gap, against AlScN, AlBN, AlYN and ZnMgO films: 12% off on 13 values (mark 10%); the changes are 39% off; 7 of 8 go the right way. This missed our marks.", "The dopant's share past which rock salt is lower than wurtzite, against where it first appears in films: 33% off on 4 values (mark 25%). This missed our marks. It's 49% against 35 to 40% in AlScN, 37% against 58% in ZnMgO, and 19% against 30% in AlCrN.", "Other dopants weren't checked, nor the effects of vacancies or strain.", "VASP's r²SCAN+rVV10 differs by 1% on 7 energies (of 339 meV per formula unit on average).", "In undoped crystals, on 33 energies (of 350 meV per formula unit on average), the differences from the RPA are 3% for r²SCAN+rVV10, 5% for r²SCAN, 9% for PBEsol, 6% for LDA and 4% for HSE06.", "A doped cell's stress-free phases are searched twice, the second time harder. So a lower form may remain.", "Another quasi-random arrangement of the dopants changed 36 energies between phases by 5% on average, and 27 meV per formula unit at most."], "energy_over_the_wurtzite_phase_meV_per_formula_unit": {"layered hexagonal (held flat)": {"r²SCAN+rVV10": 462.1, "r²SCAN": 459.7, "PBEsol": 435.7, "LDA": 451.2, "HSE06": 456.5, "methods_agree_on_the_sign": "yes"}}, "lowest_of_these": {"r²SCAN+rVV10": "wurtzite", "r²SCAN": "wurtzite", "PBEsol": "wurtzite", "LDA": "wurtzite", "HSE06": "wurtzite"}, "changes": {"from": "AlN with B on 8.33% of the cation sites, as a (0001) film at 0% biaxial strain", "the layered hexagonal (held flat) phase's energy over the wurtzite phase's, in meV per formula unit": {"r²SCAN+rVV10": 62.2, "r²SCAN": 59.6, "PBEsol": 62.1, "LDA": 65.6, "HSE06": 60.9, "methods_agree_on_the_sign": "yes"}, "the wurtzite phase's gap, in eV": {"r²SCAN+rVV10": 0.19, "r²SCAN": 0.19, "PBEsol": 0.19, "LDA": 0.19, "HSE06": 0.19, "methods_agree_on_the_sign": "yes"}, "the wurtzite phase's last filled and first empty levels, in eV": {"HSE06": [-0.11, 0.08]}}, "phases": {"wurtzite": {"search": "PET-MAD relaxed 17 starts, of which 17 kept this phase, and r²SCAN+rVV10 refined 1.", "r²SCAN+rVV10": {"a_A": 3.031, "c_A": 4.934, "c_over_a": 1.628, "mean_u": 0.3791, "least_and_most_buckling_of_a_column_A": [0.54, 0.72], "volume_per_cation_site_A3": 19.62, "by_element": {"Al": {"coordination": 4.0, "bond_A": 1.873, "bader_charge_e": 2.5}, "B": {"coordination": 4.0, "bond_A": 1.651, "bader_charge_e": 2.2}, "N": {"coordination": 3.8, "bond_A": 1.841, "bader_charge_e": -2.48}}, "mean_stress_in_the_plane_GPa": -5.3}, "r²SCAN": {"a_A": 3.034, "c_A": 4.94}, "PBEsol": {"a_A": 3.039, "c_A": 4.943}, "LDA": {"a_A": 3.015, "c_A": 4.905}, "gap_eV": {"r²SCAN+rVV10": 5.13, "r²SCAN": 5.14, "PBEsol": 4.35, "LDA": 4.64, "HSE06": 5.88}}, "layered hexagonal (held flat)": {"r²SCAN+rVV10": {"a_A": 3.031, "c_A": 4.657, "c_over_a": 1.536, "mean_u": 0.5, "least_and_most_buckling_of_a_column_A": [0.0, 0.0], "volume_per_cation_site_A3": 18.52, "by_element": {"Al": {"coordination": 3.4, "bond_A": 1.801, "bader_charge_e": 2.52}, "B": {"coordination": 3.0, "bond_A": 1.473, "bader_charge_e": 2.31}, "N": {"coordination": 3.0, "bond_A": 1.733, "bader_charge_e": -2.5}}, "mean_stress_in_the_plane_GPa": -33.0}, "r²SCAN": {"a_A": 3.034, "c_A": 4.697}, "PBEsol": {"a_A": 3.039, "c_A": 4.64}, "LDA": {"a_A": 3.015, "c_A": 4.581}, "gap_eV": {"r²SCAN+rVV10": 4.32, "r²SCAN": 4.33, "PBEsol": 3.62, "LDA": 3.87, "HSE06": 5.03}, "last_filled_and_first_empty_levels'_shifts_from_the_wurtzite_phase_eV": {"HSE06": [1.02, 0.17]}}}, "r²SCAN+rVV10_structure_of_the_wurtzite_phase": {"cell_A": [[9.092, 0.0, 0.0], [0.0, 10.498, 0.0], [0.0, 0.0, 9.868]], "fractional_positions": {"Al": "0.0007 0.9979 0.0006; 0.1681 0.2500 0.0003; 0.9990 0.1668 0.2501; 0.1726 0.4174 0.2545; 0.0051 0.0007 0.5007; 0.1726 0.2474 0.5009; 0.9997 0.1658 0.7516; 0.1729 0.4159 0.7440; 0.0013 0.4995 0.0007; 0.1690 0.7503 0.9998; 0.9971 0.6667 0.2505; 0.1719 0.9175 0.2557; 0.0066 0.5020 0.5011; 0.1740 0.7473 0.5016; 0.9991 0.6670 0.7514; 0.1706 0.9167 0.7440; 0.3341 0.9997 0.9987; 0.4986 0.2543 0.9932; 0.3370 0.1634 0.2534; 0.4976 0.4233 0.2525; 0.4941 0.2536 0.5045; 0.3355 0.1693 0.7452; 0.3348 0.4991 0.9924; 0.5018 0.7487 0.0039; 0.3379 0.6604 0.2543; 0.4997 0.9144 0.2550; 0.4963 0.7474 0.4950; 0.3388 0.6601 0.7446; 0.4980 0.9164 0.7442; 0.6647 0.0002 0.0002; 0.8327 0.2513 0.0014; 0.6649 0.1698 0.2502; 0.8306 0.4237 0.2515; 0.6598 0.0034 0.5008; 0.8333 0.2524 0.5010; 0.6646 0.1727 0.7510; 0.8279 0.4174 0.7501; 0.6621 0.5025 0.9985; 0.8285 0.7476 0.0049; 0.8284 0.9131 0.2517; 0.6567 0.5018 0.4983; 0.8303 0.7490 0.4950; 0.6617 0.6624 0.7495; 0.8305 0.9151 0.7496", "B": "0.3351 0.9994 0.5029; 0.4997 0.4172 0.7432; 0.3395 0.4952 0.5032; 0.6647 0.6667 0.2526", "N": "0.9996 0.9958 0.1928; 0.1694 0.2491 0.1928; 0.0014 0.1692 0.4397; 0.1884 0.4225 0.4493; 0.9992 0.9982 0.6902; 0.1658 0.2484 0.6891; 0.9996 0.1662 0.9425; 0.1670 0.4162 0.9352; 0.0033 0.4990 0.1924; 0.1702 0.7499 0.1930; 0.0028 0.6701 0.4396; 0.1875 0.9228 0.4486; 0.9998 0.4999 0.6907; 0.1694 0.7464 0.6906; 0.9988 0.6680 0.9433; 0.1683 0.9170 0.9356; 0.3363 0.9981 0.1870; 0.4997 0.2563 0.1873; 0.3360 0.1476 0.4473; 0.4793 0.4231 0.4430; 0.3355 0.0027 0.6699; 0.4999 0.2696 0.6954; 0.3337 0.1655 0.9358; 0.4990 0.4188 0.9157; 0.3338 0.4994 0.1815; 0.5164 0.7414 0.1999; 0.3342 0.6440 0.4478; 0.4805 0.9230 0.4468; 0.3515 0.4900 0.6775; 0.5013 0.7494 0.6840; 0.3353 0.6667 0.9367; 0.4990 0.9150 0.9367; 0.6642 0.0012 0.1918; 0.8320 0.2543 0.1915; 0.6628 0.1721 0.4409; 0.8323 0.4212 0.4422; 0.6646 0.0043 0.6903; 0.8340 0.2507 0.6905; 0.6662 0.1676 0.9406; 0.8311 0.4186 0.9415; 0.6635 0.5185 0.1955; 0.8139 0.7401 0.1979; 0.6640 0.6676 0.4202; 0.8314 0.9192 0.4414; 0.6474 0.4914 0.6915; 0.8290 0.7461 0.6864; 0.6652 0.6670 0.9370; 0.8321 0.9148 0.9416"}}, "run_times": ["one phase's search with PET-MAD, and its r²SCAN+rVV10 relaxations in our DFT code (96 atoms): 126 s on 4 vCPUs (AMD EPYC).", "one phase's search with PET-MAD, and its r²SCAN+rVV10 relaxations in our DFT code (96 atoms): 102 s on 8 vCPUs (AMD EPYC).", "one phase's r²SCAN+rVV10 relaxations in our DFT code as a clamped film, with starts and steps from PET-MAD (96 atoms): 115 s on 4 vCPUs (AMD EPYC).", "one route's r²SCAN+rVV10 relaxations and elastic bands in our DFT code, with starts and steps from PET-MAD (96 atoms): 517 s on 8 vCPUs (AMD EPYC).", "r²SCAN+rVV10 single points in our DFT code, with a search for lower electronic states and Bader charges (96 atoms): 147 s on 16 vCPUs (AMD EPYC).", "the phases, bands and saddle relaxed again in r²SCAN, in our DFT code, with steps from PET-MAD (96 atoms): 483 s on 8 vCPUs (AMD EPYC).", "r²SCAN single points in our DFT code, with a search for lower electronic states (96 atoms): 30 s on 16 vCPUs (AMD EPYC).", "the phases, bands and saddle relaxed again in PBEsol, in our DFT code, with steps from PET-MAD (96 atoms): 356 s on 8 vCPUs (AMD EPYC).", "PBEsol single points in our DFT code, with a search for lower electronic states (96 atoms): 31 s on 16 vCPUs (AMD EPYC).", "the phases, bands and saddle relaxed again in LDA, in our DFT code, with steps from PET-MAD (96 atoms): 425 s on 8 vCPUs (AMD EPYC).", "LDA single points in our DFT code, with a search for lower electronic states (96 atoms): 23 s on 16 vCPUs (AMD EPYC).", "HSE06 single points in our DFT code, with a search for lower electronic states (96 atoms): 31 s on one H100."]}